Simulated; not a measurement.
{"formula": "SrLaAgSeS2", "space_group": "Cmcm", "property": "Bader charges", "method": {"name": "r²SCAN+rVV10, with Bader's analysis of the density", "program": "our DFT code", "known_error": "In our tests on over 100 crystals, our DFT code's and VASP's mean charges of an element differed by 0.01 e in the median, and by about 0.3 e at most, in perchlorates, where our DFT code's match a calculation with all the electrons."}, "notes": ["A Bader charge is not an oxidation state: in a salt it's usually smaller, and in an alloy it also counts how the atoms share the space.", "Our own script averages the atoms' charges, and gives any maximum of the density on a bond between two like atoms of a non-metal or metalloid to those atoms.", "The remaining notes are on the crystal's structure and ground state.", "r²SCAN+rVV10 puts Cu's and Ag's filled d levels too high, so such a compound's gap is typically 0.6 to 1.1 eV too narrow, and can close."], "values": {"mean_charges_e": {"Ag": 0.15, "Sr": 1.56, "La": 1.87, "Se": -1.11, "S": -1.23}, "mean_basin_volumes_Å3": {"Ag": 20.0, "Sr": 19.8, "La": 20.9, "Se": 31.5, "S": 31.6}}, "structure": {"cell": {"a": 4.162, "b": 13.539, "c": 11.029}, "sites": [["Ag", "4c", 0, 0.4778, 0.25], ["Sr", "4c", 0, 0.7649, 0.25], ["La", "4a", 0, 0, 0], ["Se", "4c", 0, 0.0979, 0.25], ["S", "8f", 0, 0.3621, 0.0721]], "relaxed_in": "r²SCAN+rVV10", "starting_structure": "a calculated one from the Open Quantum Materials Database"}, "ground_state": {"method": "r²SCAN+rVV10", "program": "our DFT code", "energy_above_hull_meV_per_atom": 67, "magnetic_order": "none"}, "run_times": {"this_property": ["Our DFT code, r²SCAN+rVV10 single point with Bader charges (12 atoms, 144 k-points): 36 s on 4 vCPUs (AMD EPYC)."]}}